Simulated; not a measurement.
{"material": "amorphous Sn₇₁Ga₁₆Mg₁₃ oxide", "nominal_atomic_percent": {"Ga": 5.73, "Mg": 4.66, "O": 64.16, "Sn": 25.45}, "how_its_cells_were_made": "The learned potential PET-MAD-S 1.6 cooled 6 melts of about 102 atoms (starting temperature 3100 to 3600 K) at 67 to 79 K/ps, with its pressure corrected to DFT's, to 45% of their starting temperature, and then to 300 K in a few ps. VASP, in r²SCAN+rVV10 without spin, then relaxed each glass's atoms and volume at 0 K. Springs kept the hot anions from pairing. So fast a quench leaves more disorder than a real glass has, and the composition may really crystallise or unmix.", "cell": "Number 2 of 6. One cell's values scatter about the glass's.", "atoms_in_the_cell": {"Ga": 6, "Mg": 4, "O": 65, "Sn": 26}, "structure": {"method": "A learned potential's quench, last relaxed in r²SCAN+rVV10 by our DFT code.", "cubic_cell_side_angstrom": 10.875, "positions_angstrom": {"Ga": [[9.65, 8.4, 1.29], [3.29, 4.44, 5.36], [3.38, 7.28, 7.29], [1.91, 1.52, 1.85], [5.42, 8.22, 9.04], [6.48, 7.32, 0.36]], "Mg": [[1.97, 7.47, 5.05], [8.11, 4.16, 5.71], [2.31, 5.24, 2.14], [10.86, 0.25, 3.8]], "O": [[7.13, 2.82, 8.16], [4.32, 1.29, 8.08], [6.11, 6.52, 9.63], [9.7, 1.64, 7.0], [4.1, 2.93, 6.07], [9.68, 10.04, 2.38], [2.0, 5.73, 0.1], [4.83, 4.02, 8.9], [3.57, 7.8, 9.09], [3.36, 1.65, 3.11], [5.3, 7.9, 7.2], [6.44, 9.31, 2.75], [2.19, 8.59, 6.59], [8.9, 1.35, 9.77], [7.58, 10.58, 0.54], [6.11, 7.0, 4.46], [9.87, 9.51, 10.66], [8.31, 7.41, 0.16], [10.49, 6.85, 9.6], [3.35, 6.21, 5.76], [1.77, 8.86, 0.43], [10.51, 3.94, 0.53], [2.17, 0.58, 5.87], [2.19, 3.31, 1.26], [1.81, 6.17, 8.1], [3.57, 4.44, 3.53], [9.03, 3.34, 4.12], [0.54, 4.94, 3.15], [6.65, 5.27, 6.73], [3.09, 0.81, 0.24], [3.44, 8.84, 4.36], [1.71, 3.74, 6.32], [7.2, 9.18, 9.01], [0.5, 0.9, 0.46], [10.57, 10.22, 5.48], [8.42, 7.06, 7.74], [5.44, 8.81, 0.04], [5.6, 0.81, 10.34], [8.77, 2.03, 1.84], [10.64, 6.87, 1.44], [5.93, 6.61, 1.93], [0.44, 1.93, 2.96], [1.74, 10.61, 3.02], [9.45, 4.41, 7.03], [6.4, 3.9, 3.2], [8.71, 7.69, 2.94], [8.68, 5.07, 1.96], [7.91, 9.0, 5.63], [8.51, 5.93, 4.74], [9.79, 9.78, 7.87], [8.44, 0.43, 4.37], [2.55, 2.85, 9.2], [0.33, 6.39, 5.57], [4.91, 3.4, 0.67], [7.04, 0.32, 7.37], [1.41, 0.69, 8.32], [1.17, 9.12, 8.94], [0.17, 3.84, 8.83], [8.35, 4.55, 9.72], [0.75, 8.06, 3.61], [4.08, 9.75, 2.19], [5.15, 0.33, 5.24], [3.2, 7.06, 2.46], [6.97, 2.55, 5.41], [5.97, 1.33, 2.49]], "Sn": [[5.69, 1.72, 6.62], [2.16, 8.77, 2.36], [7.24, 5.74, 3.18], [2.56, 2.08, 7.24], [9.1, 8.33, 9.08], [1.68, 7.33, 9.8], [5.65, 10.56, 1.22], [8.83, 10.84, 6.42], [9.49, 5.65, 0.15], [7.54, 2.12, 3.53], [7.24, 0.27, 9.37], [9.2, 2.95, 8.43], [10.18, 3.47, 2.52], [3.44, 0.04, 4.36], [4.66, 3.05, 2.55], [6.59, 4.78, 8.67], [0.41, 5.11, 7.12], [9.42, 0.5, 0.72], [7.04, 7.22, 6.33], [0.94, 10.02, 7.06], [4.88, 7.98, 3.19], [1.66, 10.64, 10.16], [1.4, 3.91, 10.41], [8.13, 9.44, 3.71], [10.31, 6.51, 3.72], [4.36, 2.38, 9.94]]}}, "density": {"method": "The volume that VASP's r²SCAN+rVV10 gave after the learned potential's quench.", "known_error": "It was 4% from the measured density (root mean square) in 45 oxide glasses and dense films.", "g_per_cm3": 5.99}, "thermal_conductivity": {"method": "Calculated by the harmonic theory of Allen and Feldman, in r²SCAN+rVV10 without spin, by our plane-wave PAW DFT code. That relaxed the cell's atoms again at its volume, to 0.003 eV/Å, and found its force constants by perturbation theory, at 500 eV and Γ. They were interpolated to 4×4×4 wavevectors, with the long-ranged forces of the Born charges. A mode's diffusivity sums its couplings to the others by the heat flux, and we gave that sum's delta function a Gaussian's standard deviation of 1.1 meV, which is four spacings of the lower half of the modes. The modes have Bose–Einstein statistics, and the structure is frozen at every temperature. Anharmonicity, the long free paths of sound waves, any electrons' heat and a film's interfaces are left out.", "known_error": "It usually reads low, and it failed its check on films. For about 55 bulk oxide glasses at room temperature, it gave a median 0.8 of the measured value, and 0.65 to 1.1 for eight in ten. About a quarter of those were measured as diffusivities, which we multiplied by our own heat capacities. For 19 oxide and nitride films the median was 0.8 too, but that range was 0.5 to 1.6, and it predicted the changes between one laboratory's films no better than assuming none. In–Zn and In–Ga–Zn oxides read 0.45 to 0.75, and no oxide of Hf or Zr could be checked. Other temperatures are nearly unchecked, and the cold values can be much lower still, as Si₃N₄'s was at 100 K.", "at_300_k_w_per_m_k": 0.825, "along_x_y_and_z_at_300_k_w_per_m_k": [0.793, 0.816, 0.865], "by_temperature_w_per_m_k": {"100 K": 0.433, "150 K": 0.587, "200 K": 0.695, "250 K": 0.771, "300 K": 0.825, "400 K": 0.892, "500 K": 0.93, "600 K": 0.952}}, "dielectric_response": {"method": "Perturbation theory in r²SCAN+rVV10 by our DFT code, on a shifted 2×2×2 mesh, with the ions' part from the harmonic modes at Γ. One soft mode can dominate that part in a cell.", "known_error": "These weren't themselves checked against measurements. In 356 oxide cells both constants were a median 2% above those of a method in VASP, whose static constant erred by about 25% against measured oxides. That one was 1.6 to 1.8 times too high for five of nine films with much La or Zr, and only 0.4 to 0.6 of the four highest measured constants, those of Nb₂O₅, SrTa₂O₆, LaLuO₃ and a bismuth borate.", "electronic_dielectric_constant": 4.0, "static_dielectric_constant": 12.6, "mean_born_charges_e": {"Ga": 2.99, "Mg": 2.18, "O": -2.03, "Sn": 4.05}}, "run_times": ["r²SCAN+rVV10 relaxation, perturbation theory with a field and Allen–Feldman sums in our DFT code (101 atoms): 656 s on 16 vCPUs (AMD EPYC)."]}